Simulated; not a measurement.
{"formula": "LaAgTe2", "space_group": "Amm2", "property": "relaxed structure and formation energy", "method": {"name": "r²SCAN+rVV10", "program": "dft"}, "notes": ["A learned potential took the relaxation's first steps, and DFT finished it. No distortion of lower symmetry was looked for, except any that an order of spins or orbitals brings, so the crystal may be unstable against one.", "The values with spin–orbit coupling rest on a further run, with no atom moved. All the others leave it out.", "The hull is built from a list of measured and predicted phases of these elements, in the same method. Most of those were relaxed by a learned potential and then loosely by DFT, which in a few left the potential's cell as it was.", "In our tests the cohesive energies of 22 transition metals missed by 0.4 eV per atom on average, and a compound carries its elements' errors in proportion.", "A label such as Te1 counts that element's sites, in the structure's order.", "The formation energy is relative to fcc Ag, double hcp La and trigonal Te.", "r²SCAN+rVV10 puts Cu's and Ag's filled d levels too high, so such a compound's gap is typically 0.6 to 1.1 eV too narrow, and can close."], "caution": "Some of these results are doubtful; see the notes after them.", "values": {"formation_energy_eV_per_atom": -1.122, "energy_above_hull_meV_per_atom": 109, "cohesive_energy_eV_per_atom": 4.22, "band_gap_eV": 0.37, "gap_is_direct": false, "least_direct_gap_eV": 0.87, "density_g_per_cm3": 6.51, "volume_Å3_per_atom": 31.99, "magnetic_order": "none", "formation_energy_with_spin_orbit_eV_per_atom": -1.116, "band_gap_with_spin_orbit_eV": 0.33, "least_direct_gap_with_spin_orbit_eV": 0.81, "dimensions_of_bonding": 3, "is_polar": true, "nearest_neighbours_Å": {"Ag–Te": 2.71, "La–Te": 3.2}, "neighbours": {"Ag": "4 Te (2 at 2.71 and 2 at 2.86 Å) and 2 La at 3.55 Å [AgTe₄ tetrahedron, angles 97 to 128°]", "La": "7 Te (2 at 3.20, 4 at 3.31 and 1 at 3.78 Å) and 2 Ag at 3.55 Å", "Te1": "2 Ag at 2.86 Å (97° apart) and 4 La at 3.31 Å", "Te2": "2 Ag at 2.71 Å (128° apart) and 3 La (2 at 3.20 and 1 at 3.78 Å)"}, "lowest_mixture_of_other_formulas": [{"formula": "LaTe2", "space_group": "P4bm", "share_of_atoms": 0.75, "formation_energy_eV_per_atom": -1.642, "structure_is_from": "the Materials Project"}, {"formula": "Ag", "share_of_atoms": 0.25}], "energy_above_that_mixture_meV_per_atom": 109}, "structure": {"cell": {"a": 4.861, "b": 4.272, "c": 12.321}, "sites": [["Ag", "2a", 0, 0, 0], ["La", "2b", 0.5, 0, 0.2102], ["Te", "2a", 0, 0, 0.6547], ["Te", "2b", 0.5, 0, 0.9035]], "relaxed_in": "r²SCAN+rVV10", "before_relaxation": {"source": "a calculated one from the Alexandria database", "space_group": "Amm2", "cell": {"a": 4.87, "b": 4.306, "c": 12.505}, "sites": [["Ag", "2a", 0, 0, 0], ["La", "2b", 0.5, 0, 0.2093], ["Te", "2a", 0, 0, 0.6544], ["Te", "2b", 0.5, 0, 0.8997]]}}, "notes_on_the_results": {"notes": ["With a gap as narrow as this crystal's, r²SCAN+rVV10 can put the wrong valley lowest, as it does in Ge.", "Through its 4 Te, Ag shares faces with 2 La, and corners with 4 Ag (Ag–Te–Ag 97 to 128°) and 8 La. Through its 7 Te, La shares faces with 2 Ag and 2 La, edges with 2 La, and corners with 8 Ag and 8 La.", "Another structure of this formula, one from Alexandria in space group P2_1/c, lies 103 meV per atom below the crystal. That structure has a formation energy of −1.225 eV per atom and 29.7 Å³ per atom, and is listed with 16 atoms in its primitive cell. On its own mesh of k-points, that structure's gap is 1.0 eV in r²SCAN+rVV10 (a full calculation, which looks between those k-points, may find it up to 1 eV narrower, or closed).", "No moments survive from a start with parallel spins.", "The band gap is indirect, from a point near k = (0.5, 0.11, 1) to the zone-boundary point k = (0, 0, 1). The least direct gap lies at the zone-boundary point k = (0, 0, 1). Here k is in the reciprocal axes of the conventional cell."], "on_the_method": {"known_error": "On compounds with a large volume per atom in our tests, it missed measured formation enthalpies by 0.06 eV per atom and volumes by 1.7% on average. Its competing phases and elements may have used any of our builds. Put on one zero, their energies agreed within 0.13 meV per atom in nine of ten, but about one magnetic run in fifty ended in another state."}}, "run_times": {"relaxation_and_ground_state": ["The learned potential PET-MAD, first guess at the structure, which DFT may not use (4 atoms): 12 s on 4 vCPUs (AMD EPYC).", "r²SCAN+rVV10 single point, 4 runs (4 atoms): from 13 s (100 k-points) to 21 s (384 k-points) on 4 vCPUs (Intel Xeon), summing to 70 s.", "r²SCAN+rVV10 relaxation (4 atoms, 144 k-points, 7 steps): 31 s on 4 vCPUs (Intel Xeon).", "r²SCAN+rVV10 single point with band energies, 2 runs (4 atoms, 200 k-points): 13 s (bands at 11 k-points) and 30 s (bands at 169 k-points) on 4 vCPUs (Intel Xeon).", "r²SCAN+rVV10+SOC single point with band energies (4 atoms, 100 k-points, bands at 13 k-points): 33 s on 4 vCPUs (Intel Xeon).", "Together these used 13 vCPU-minutes."]}}